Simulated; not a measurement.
{"fragment": "CHCHC", "formula": "C3H2", "covered_by": "N*, 4 in the cell, or 4.0 a nm²", "face": "Rh(111)", "about": "Part of a network of reactions for the thermal atomic layer deposition of Rh on itself. The slab was cut from the crystal at rev-vdW-DF2's lattice (a = 3.811 Å), and is 6.6 Å thick, with its lowest 50% of atoms held. In rev-vdW-DF2's tests of this slab with Cl, CO and an adatom, a finer k-mesh than the energies' moved an energy of adsorption by up to 0.01 eV (0.6%), a wider cell (where the site was the same) by 0.04 eV (2.1%), and more held layers by 0.06 eV (3.0%), where the percentages are of those energies' mean size. The clean slab has no moment in rev-vdW-DF2, but r²SCAN+rVV10 has a magnetic state that is 3 meV an atom lower, which isn't used.", "method": "Plane-wave PAW DFT in our DFT code. rev-vdW-DF2 made the structures and vibrations, from starts that learned potentials proposed, and r²SCAN+rVV10, optB88-vdW and RPBE are single points on those structures. optB88-vdW is close kin to rev-vdW-DF2, so their agreement shows little. RPBE has no dispersion, so it binds large fragments too weakly, to the slab and to each other. A star marks what is adsorbed. Energies are electronic, with no zero-point energy unless they say so. PET-MAD ran with D3 dispersion. The slab is Rh64, with its lowest 32 atoms held, in a cell of 1.01 nm² by 22.5 Å, with a dipole correction. Its k-mesh is 2×2 shifted for structures and 3×3 shifted for energies, which are extrapolated from a Gaussian smearing of 0.2 eV. Each energy had a search for lower electronic states. rev-vdW-DF2's also tested for a magnet, and the other methods have spin only where it found one. In a bond or a structure the slab's atoms are marked (s) and the layer's (l), and z is from the slab's highest atom under the layer alone. Atoms count as bonded within 1.22 times the sum of their covalent radii plus 0.1 Å, and hollows of different stacking aren't told apart. Wavenumbers are with the slab held still, so by the reduced mass the stretch of a bond to one of its atoms is too low, by up to about half where that atom is much the lighter. The layer is held still too, so the stretch of a heavy atom's bond to one of its light atoms can be several times too low. The layer's copies are spectators, and whatever the equation names is added to them. Every structure has that same count, which stay whole on the slab but are arranged anew, and its energy is taken against the layer alone, as its own search arranged it, which needn't be the lowest way. What is added can squeeze the spectators into the rest of a small cell, which can cost more than on a wide face at this coverage. Only a metal atom that is added, bare or in a complex, may bond to spectators, and not if one of its ligands is their like. Any other bond to one counts as another species, and so as another step. Whether such a layer would form, or last at a process's temperature, isn't tested here.", "the_layer_alone_in_rev-vdW-DF2": {"copies_by_their_bonds": {"N to 3 Rh": 4}}, "known_errors": ["Against 9 binding energies of H, O and small molecules on Ru, Rh and Ir, derived from measurements, the mean absolute error was 0.33 eV (29% of the mean size) in rev-vdW-DF2, 0.49 (43%) in r²SCAN+rVV10, 0.33 (29%) in optB88-vdW and 0.29 (25%) in RPBE. In rev-vdW-DF2, all of them were too strong. RPBE's error is mostly that of NH₃ and two alkanes, which it binds too weakly or not at all. In rev-vdW-DF2, 7 differences between them of over 0.2 eV (0.61 on average) were 25% off, and 100% had the right sign. So rev-vdW-DF2 missed our pass mark (0.2 eV and 25%, with differences under 50% off and 85% right in sign). Trends between faces are barely tested. No measured case had a halogen, a precursor or a large ligand, or was on Mo or a compound.", "That check is of clean faces. Among spectators only two values were checked, water's binding among O on Ru and CO's barrier to burning among O on Rh (with 0.44 of a layer, against the measured 0.5), and the mean absolute error was 0.18 eV (20% of the mean size) in rev-vdW-DF2, 0.33 (37%) in r²SCAN+rVV10, 0.18 (21%) in optB88-vdW and 0.27 (30%) in RPBE. These are too few for a pass.", "A lower arrangement may exist. A fragment that is no step's reactant has seldom had such a start.", "Of 161 random states and tops on covered faces, a search twice as long from another seed found one lower by over 0.1 eV for 29 (18%), by 1.12 eV at most, and only a higher one for 25. It found one for 1 of the 2 that had none.", "In 14 random cases with no spin in the narrower cells, VASP's r²SCAN+rVV10 gave the saddles' heights over their two ends within 0.008 eV of this program's on average (1.0% of their mean size), and 0.04 eV at worst."], "search": "The learned potential PET-MAD relaxed 56 starts, and then 64 changes to the lowest. Some were set aside, as it bonded to a spectator (3 starts); it broke up (3 starts). Another learned potential relaxed the lowest again. DFT relaxed 4 of the proposed structures.", "reaction": "3 CH4(g) → CHCHC* + 5 H2(g)", "its_energy_eV": {"covered": {"rev-vdW-DF2": 3.49, "r²SCAN+rVV10": 3.76, "optB88-vdW": 3.59, "RPBE": 4.58, "range": "1.09 eV, 28% of their mean size (0.27 eV without RPBE)", "signs": "agree"}, "clean": {"rev-vdW-DF2": 3.11, "r²SCAN+rVV10": 3.33, "optB88-vdW": 3.22, "RPBE": 4.23}}, "rise_from_the_clean_face_eV": {"rev-vdW-DF2": 0.39, "r²SCAN+rVV10": 0.43, "optB88-vdW": 0.37, "RPBE": 0.35, "range": "0.08 eV, 21% of their mean size (0.06 eV without RPBE)", "signs": "agree"}, "in_rev-vdW-DF2": {"bonded": "C to 3 Rh; C to 1 Rh; C to 2 Rh", "bonded_on_the_clean_face": "C to 3 Rh; C to 1 Rh; C to 2 Rh", "bonds_to_the_slab_Å": {"C1–Rh(s)": [1.95, 1.96, 2.06], "C2–Rh(s)": [2.21], "C4–Rh(s)": [2.02, 2.29]}, "own_bonds_Å": {"C1–C2": 1.43, "C2–H3": 1.1, "C2–C4": 1.43, "C4–H5": 1.1}, "bader_charge_e": -0.41, "bader_charges_e": {"C1": -0.32, "C2": -0.04, "H3": 0.08, "C4": -0.21, "H5": 0.07}, "work_function_eV": {"the_layer_alone": 5.8, "with_it": 5.34}, "wavenumbers_cm-1": "200 242 332 426 479 498 628 736 871 1041 1127 1177 1297 2987 3025", "to_the_nearest_spectators_Å": ["H5–N(l) 3.10", "C1–N(l) 3.17", "C1–N(l) 4.20"], "structure_Å": "C1 0.00 0.00 1.22; C2 0.36 -1.08 2.09; H3 -0.25 -1.33 2.97; C4 1.45 -1.90 1.68; H5 1.70 -2.73 2.35; Rh(s) -0.10 -1.66 0.01; Rh(s) -1.35 0.80 0.05; Rh(s) 1.29 0.82 0.01; Rh(s) 2.62 -1.62 0.05; N(l) 1.30 -5.50 1.04; N(l) 2.72 1.62 1.07; N(l) -4.12 -0.81 1.03"}, "run_times": ["a search for a fragment's layers with the learned potential PET-MAD (84 atoms): 974 s on 16 vCPUs (AMD EPYC).", "anneals by molecular dynamics, and relaxations with a learned potential, and not DFT (68 atoms): 95 s on one shared H100.", "relaxations with a learned potential, and not DFT, 2 runs (68 to 73 atoms): 1 s each on one shared H100.", "rev-vdW-DF2 relaxation of a slab in our DFT code, 8 runs (68 to 73 atoms): 28 to 189 s each on 16 vCPUs (AMD EPYC, Intel Xeon).", "rev-vdW-DF2 single point on a slab in our DFT code, with a search for lower electronic states, 3 runs (68 to 73 atoms): 59 to 370 s each on 16 vCPUs (AMD EPYC, Intel Xeon).", "a search for a fragment's poses with the learned potential PET-MAD (69 atoms): 176 s on 16 vCPUs (AMD EPYC).", "a search for a fragment's poses among spectators with the learned potential PET-MAD (73 atoms): 225 s on 16 vCPUs (Intel Xeon).", "r²SCAN+rVV10 single point on a slab in our DFT code, with a search for lower electronic states, 2 runs (68 to 73 atoms): 112 to 400 s each on 16 vCPUs (AMD EPYC, Intel Xeon).", "optB88-vdW single point on a slab in our DFT code, with a search for lower electronic states, 2 runs (68 to 73 atoms): 33 to 61 s each on 16 vCPUs (AMD EPYC).", "RPBE single point on a slab in our DFT code, with a search for lower electronic states, 2 runs (68 to 73 atoms): 34 to 68 s each on 16 vCPUs (AMD EPYC, Intel Xeon).", "rev-vdW-DF2 force constants of an adsorbate by finite differences in our DFT code (73 atoms): 405 s on 16 vCPUs (AMD EPYC)."]}